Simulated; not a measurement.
{"formula": "Ba3ZnO4", "space_group": "R-3c", "property": "phonon spectrum", "method": {"name": "harmonic phonons by finite displacements in r²SCAN", "program": "The DFT code for the forces and phonopy 4.13 for the interpolation, with our own scripts for the force constants and sums", "known_error": "In our tests of r²SCAN on insulators without moments, the highest optical frequency at Γ, without any longitudinal shift, was typically 1.3% from the measured one (91 crystals) and the entropy at 298 K 1.2% (62), with nine in ten within about 6 and 4%, but one soft polar mode was 30% too low."}, "notes": ["The force constants are from frozen waves at 4 distinct wavevectors, on a superlattice that is at least 14 Å across.", "The LO–TO splitting is from Born charges and ε∞ found by perturbation theory with r²SCAN.", "The optical frequencies at Γ are without the shift of the longitudinal modes.", "The sums over the modes are given whether or not the crystal survives to each temperature, and leave out anharmonicity and thermal expansion.", "An instability between the calculated wavevectors could be missed, as could a weak one to a uniform strain.", "The Debye temperature is that of a Debye spectrum with the same mean frequency, and can lie far from the usual one, which rests on the sound waves.", "The dispersion's lines are in the reciprocal axes of the conventional cell, and run from Γ up to the wave that doubles the primitive cell. A point with * is interpolated, which is least sure for the lowest branches, and can make a real mode imaginary. At ζ = 0 the longitudinal modes have their shift for that direction.", "Wavevectors q are in the reciprocal axes of the conventional cell.", "The remaining notes are on the crystal's structure and ground state.", "The gap in r²SCAN is typically 20 to 30% too narrow, by our tests."], "structure": {"cell": {"a": 7.904, "c": 16.534}, "sites": [["Ba", "18e", 0.4118, 0, 0.25], ["Zn", "6a", 0, 0, 0.25], ["O", "6b", 0, 0, 0], ["O", "18e", 0.7624, 0, 0.25]], "relaxed_in": "r²SCAN", "starting_structure": "a calculated one, made by putting other elements into a structure from the Materials Project or the Crystallography Open Database and relaxing it with the learned potential PET-OMat"}, "values": {"has_imaginary_modes": false, "highest_frequency_cm-1": 590, "optical_frequencies_at_gamma_cm-1": [60, 60, 72, 72, 75, 75, 77, 85, 88, 97, 102, 102, 113, 122, 122, 122, 133, 133, 146, 160, 161, 161, 166, 167, 167, 212, 212, 213, 223, 223, 225, 226, 226, 247, 253, 288, 288, 355, 355, 526, 526, 539, 539, 570, 579], "highest_longitudinal_frequency_at_gamma_cm-1": 590, "frequencies_at_zone_boundary_cm-1": {"q = (1/2, 0, 1/2)": [48, 48, 56, 56, 71, 71, 80, 80, 81, 81, 97, 97, 102, 102, 108, 108, 120, 120, 130, 130, 144, 144, 151, 151, 164, 164, 184, 184, 195, 195, 207, 207, 233, 233, 240, 240, 287, 287, 312, 312, 360, 360, 526, 526, 552, 552, 584, 584], "q = (0, 1/2, 1)": [56, 56, 66, 68, 73, 77, 82, 85, 85, 87, 88, 92, 105, 107, 110, 114, 117, 127, 127, 138, 138, 142, 143, 155, 158, 167, 172, 176, 196, 198, 199, 212, 219, 234, 238, 245, 259, 277, 333, 341, 344, 358, 528, 533, 538, 548, 582, 584], "q = (0, 0, 3/2)": [58, 58, 58, 58, 84, 84, 84, 84, 89, 89, 100, 100, 107, 107, 107, 107, 118, 118, 133, 133, 150, 150, 150, 150, 172, 172, 172, 172, 186, 186, 220, 220, 223, 223, 223, 223, 315, 315, 315, 315, 336, 336, 534, 534, 534, 534, 575, 575]}, "dispersion_cm-1": {"(ζ, 0, 0)": {"ζ = 0": [0, 0, 0, 60, 60, 72, 72, 75, 75, 77, 85, 88, 97, 102, 102, 113, 122, 122, 125, 133, 146, 147, 160, 161, 161, 166, 167, 175, 211, 213, 223, 223, 225, 226, 226, 247, 253, 288, 288, 328, 355, 388, 526, 526, 539, 570, 579, 590], "ζ = 3/4*": [43, 50, 65, 71, 71, 75, 78, 81, 87, 92, 92, 98, 103, 103, 105, 111, 119, 125, 136, 138, 139, 142, 149, 151, 157, 164, 181, 187, 198, 202, 207, 210, 214, 231, 234, 236, 280, 297, 311, 319, 355, 362, 528, 531, 541, 544, 577, 581], "ζ = 3/2": [56, 56, 66, 68, 73, 77, 82, 85, 85, 87, 88, 92, 105, 107, 110, 114, 117, 127, 127, 138, 138, 142, 143, 155, 158, 167, 172, 176, 196, 198, 199, 212, 219, 234, 238, 245, 259, 277, 333, 341, 344, 358, 528, 533, 538, 548, 582, 584]}, "(ζ, ζ, 0)": {"ζ = 0": [0, 0, 0, 60, 60, 72, 72, 75, 75, 77, 85, 88, 97, 102, 102, 113, 122, 122, 125, 133, 146, 147, 160, 161, 161, 166, 167, 175, 211, 213, 223, 223, 225, 226, 226, 247, 253, 288, 288, 328, 355, 388, 526, 526, 539, 570, 579, 590], "ζ = 1/3*": [50, 59, 62, 67, 70, 72, 76, 80, 82, 83, 89, 97, 103, 109, 112, 115, 117, 129, 129, 136, 143, 144, 146, 152, 161, 165, 178, 185, 186, 190, 198, 212, 226, 232, 250, 256, 259, 275, 329, 336, 345, 356, 527, 531, 546, 549, 583, 587], "ζ = 1/2": [56, 56, 66, 68, 73, 77, 82, 85, 85, 87, 88, 92, 105, 107, 110, 114, 117, 127, 127, 138, 138, 142, 143, 155, 158, 167, 172, 176, 196, 198, 199, 212, 219, 234, 238, 245, 259, 277, 333, 341, 344, 358, 528, 533, 538, 548, 582, 584]}, "(0, 0, ζ)": {"ζ = 0": [0, 0, 0, 60, 60, 72, 72, 75, 75, 85, 88, 90, 98, 102, 102, 113, 122, 122, 122, 133, 133, 160, 161, 161, 166, 167, 167, 211, 211, 211, 213, 223, 223, 226, 226, 247, 253, 288, 288, 355, 355, 371, 526, 526, 539, 539, 570, 579], "ζ = 3/4*": [32, 32, 58, 66, 66, 72, 72, 84, 86, 86, 92, 99, 99, 105, 111, 114, 117, 117, 120, 135, 135, 153, 155, 155, 163, 163, 169, 205, 205, 214, 214, 221, 221, 221, 225, 225, 291, 291, 291, 347, 347, 364, 528, 528, 538, 538, 572, 578], "ζ = 3/2": [58, 58, 58, 58, 84, 84, 84, 84, 89, 89, 100, 100, 107, 107, 107, 107, 118, 118, 133, 133, 150, 150, 150, 150, 172, 172, 172, 172, 186, 186, 220, 220, 223, 223, 223, 223, 315, 315, 315, 315, 336, 336, 534, 534, 534, 534, 575, 575]}}, "density_of_states": {"bin_width_cm-1": 40, "percent_of_modes": [1, 15, 19, 17, 11, 10, 5, 3, 6, 1, 0, 0, 0, 8, 4]}, "mean_frequency_cm-1": 210, "mean_frequency_by_element_cm-1": {"Ba": 99, "Zn": 186, "O": 298}, "debye_temperature_of_the_mean_frequency_K": 402, "widest_gap_cm-1": 138, "branch_groups": [{"branches": 42, "range_cm-1": [0, 388], "kinetic_energy_percent": {"O": 45, "Ba": 43, "Zn": 13}}, {"branches": 6, "range_cm-1": [526, 590], "kinetic_energy_percent": {"O": 87, "Zn": 12}}], "zero_point_energy_meV_per_atom": 39.0, "vibrational_free_energy_meV_per_atom": {"50 K": 38, "100 K": 34, "200 K": 16, "298 K": -13, "600 K": -141, "1000 K": -369}, "vibrational_entropy_J_per_K_mol_atoms": {"50 K": 3.8, "100 K": 11.4, "200 K": 23.5, "298 K": 32.0, "600 K": 48.4, "1000 K": 60.9}, "isochoric_heat_capacity_J_per_K_mol_atoms": {"50 K": 7.4, "100 K": 14.4, "200 K": 20.1, "298 K": 22.3, "600 K": 24.2, "1000 K": 24.7}, "isochoric_specific_heat_at_298_K_J_per_g_K": 0.33, "mean_on_site_force_constant_N_per_m": {"Ba": 93, "Zn": 210, "O": 105}, "rms_displacement_along_one_axis_at_298_K_Å": {"Ba": 0.094, "Zn": 0.094, "O": 0.112}, "rms_displacement_along_one_axis_at_0_K_Å": {"Ba": 0.038, "Zn": 0.045, "O": 0.068}, "rms_displacement_by_axis_at_298_K_Å": {"Ba": {"c": 0.095, "perpendicular to c": 0.093}, "Zn": {"c": 0.107, "perpendicular to c": 0.087}, "O": {"c": 0.13, "perpendicular to c": 0.102}}}, "ground_state": {"method": "r²SCAN", "program": "dft", "energy_above_hull_meV_per_atom": 27, "magnetic_order": "none"}, "notes_on_the_results": {"notes": ["The zone's boundary is listed only where a wave doubles the cell. The softest mode there has 87% of its kinetic energy on Ba. Ba moves furthest."]}, "run_times": {"this_property": ["r²SCAN single point, 13 runs (16 atoms, 4×4×4 k-mesh): 14 to 44 s each on 4 vCPUs (AMD EPYC), summing to 7.4 min.", "r²SCAN single point, 31 runs (32 atoms, 32 k-points): 23 to 30 s each on 16 vCPUs (AMD EPYC), summing to 13 min.", "r²SCAN DFPT permittivity and Born charges with their ground state (16 atoms, 4×4×4 k-mesh, further k-points of its own for the field's response): 15 s on 16 vCPUs (AMD EPYC).", "phonopy, phonon spectrum and thermal properties from given force constants (16 atoms): 4 s on 4 vCPUs (Intel Xeon).", "phonopy, phonon density of states from given force constants (16 atoms): 2 s on 4 vCPUs (Intel Xeon).", "phonopy, phonon dispersion from given force constants (16 atoms): 2 s on 4 vCPUs (Intel Xeon).", "Together these used 4.1 vCPU-hours."]}}